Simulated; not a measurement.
{"material": "amorphous SiO₂/largely crystalline HfO₂ with an oxide layer of 50% Be and 50% Ra", "family": "dipole layers between amorphous silica and largely crystalline hafnia", "design": {"dopant": "Ra", "codopant": "Be", "share": 50}, "added_cations_1e14_per_cm2": {"Be": 3.63, "Ra": 3.63}, "method": "Learned potentials made this structure. NEP89 quenched the two films, and PET-MAD relaxed them, and then, with every mass set to 25 u, melted the middle of the stack at 5000 K, held it at 3200 K for 4.5 ps, cooled it to 1400 K in 9 ps and then to 100 K, and relaxed it. r²SCAN at 500 eV (PAW, Γ point, dipole correction) then relaxed it for up to 12 steps, towards 0.12 eV/Å. Atoms tagged 0 stayed where the potentials put them, and those tagged 2 moved as one body. The undoped stacks' and crystalline oxides' values were calculated beforehand in the DFT code, with the same PAW files. A threshold shift is the vacuum step of a blank, which is the same stack with a layer of HfO₂, less this stack's.", "check_against_measurements": "This method missed its check: for six elements, differences between mean shifts were 0.32 V off, where 0.25 was allowed and predicting no change gives 0.44. That supports a large change's direction, and not its size. The other quantities are unchecked. No measured shift was compared for Be. No measured shift was compared for Ra.", "limits": "There is no silicon channel, gate metal or fixed charge, and the layer was put at the interface by hand. The potentials have no explicit long-range electrostatics. PET-MAD's energies favour large dipoles more than r²SCAN's do, so it probably exaggerates differences between layers. The slab's free faces can set its gap. The melt's height is fixed by an assumed volume for each oxide, which the added thickness mostly repeats.", "note": "This is one small glass. Its step scatters from glass to glass by 0.6 to 1.2 V, depending on the layer, so only the mean of many is a prediction. A state's shares are as the DFT code divides it among the atoms, and another division would give other shares.", "zero_of_the_shifts": "The blank only adds HfO₂ to HfO₂, which should shift nothing, yet its vacuum step lies 0.26 ± 0.05 V from that of the stack with no layer, for an unknown cause. So the zero of these shifts is unsure by about that much, and those from the blank were mostly more negative than the measured ones.", "threshold_shift_of_all_cells_V": {"mean": -0.628, "standard_error": 0.077, "cells": 128, "mean_from_the_stack_with_no_layer": -0.363}, "r2SCAN": {"vacuum_step_hafnia_less_silica_eV": -0.577, "slab_gap_eV": 3.565, "highest_filled_state_shares": {"O": 0.91, "Si": 0.0, "Hf": 0.01, "Be": 0.03, "Ra": 0.06}, "lowest_empty_state_shares": {"O": 0.59, "Si": 0.09, "Hf": 0.13, "Be": 0.02, "Ra": 0.19}, "threshold_shift_V": -1.068, "largest_force_left_eV_per_angstrom": 0.229, "dopants": {"Be": {"effective_coordination_number": 2.98, "oxygen_bond_angstrom": 1.542, "share_of_its_oxygens_on_Si": 0.58, "share_of_its_oxygens_on_Hf": 0.33}, "Ra": {"effective_coordination_number": 5.97, "oxygen_bond_angstrom": 2.868, "share_of_its_oxygens_on_Si": 0.35, "share_of_its_oxygens_on_Hf": 0.74}}, "Si_O_Si_bridges": 40, "oxygens_on_one_Si": 15, "O_O_bonds": 0}, "structure_from_the_learned_potentials": {"cell_angstrom": [10.5, 10.5, 29.0], "elements": "O O O O O O Si Si Si O O O Si O Si Si Si Si O O O O O Si O O O Si O O Si O O O Si O O O Si O O Si O O O O O Si Si O Si O O O O O Si O O Si O Si O Si Si Si O O Si O O O O Hf Hf O Hf Hf O O Hf O O O Hf O O O O O O O Hf O Hf O O O O O Hf Hf O O O Hf Hf Hf O Hf O Hf O O O Hf O Hf O O O O O Hf O O O O O Hf O O Hf O Hf O O O Hf O O Hf Hf O O Be Be Ra Be O O O Ra Ra O Ra O O Be O", "tags": "1100110000001101000110000111010110110110110000010000101110000101010101111222211212222121212221212122212221121111211212122121111222121111111122121111111111111111", "positions_angstrom": [[3.854, 4.359, 17.616], [0.552, 3.841, 10.723], [2.245, 6.961, 6.064], [9.739, 0.756, 5.278], [2.117, 1.903, 11.42], [6.142, 9.61, 10.633], [4.377, 3.445, 6.846], [8.325, 4.834, 6.626], [2.793, 5.748, 6.993], [3.972, 4.904, 6.214], [1.731, 2.239, 8.916], [9.006, 8.667, 5.606], [6.765, 8.929, 14.422], [5.468, 9.385, 15.263], [6.05, 4.673, 8.854], [7.326, 10.356, 11.623], [5.438, 9.182, 6.682], [8.047, 7.608, 6.403], [8.058, 1.578, 7.049], [6.862, 4.844, 14.833], [3.991, 7.85, 10.542], [2.16, 9.079, 7.815], [0.265, 2.458, 6.854], [9.608, 6.411, 8.637], [4.755, 3.789, 8.406], [6.362, 3.94, 10.383], [3.722, 5.232, 10.798], [10.327, 10.252, 11.058], [3.973, 8.956, 6.007], [8.702, 3.266, 9.869], [6.451, 1.424, 6.926], [7.05, 1.374, 11.103], [4.51, 2.985, 12.318], [10.213, 9.863, 7.485], [9.056, 2.919, 13.783], [10.318, 1.259, 10.523], [1.187, 9.284, 5.408], [5.665, 6.176, 9.312], [0.754, 0.615, 13.731], [9.506, 5.06, 7.739], [9.51, 5.903, 10.142], [5.769, 5.937, 14.352], [5.422, 9.258, 8.325], [1.712, 4.614, 7.465], [3.032, 2.526, 6.732], [6.487, 8.022, 6.276], [5.645, 2.652, 6.214], [4.107, 6.389, 9.75], [9.346, 2.083, 6.188], [3.34, 6.514, 8.305], [2.411, 8.58, 6.279], [6.914, 4.845, 7.473], [6.869, 9.936, 13.076], [8.411, 7.38, 8.012], [0.612, 9.357, 9.989], [8.77, 9.802, 11.218], [1.003, 2.356, 10.349], [0.404, 7.352, 8.408], [8.251, 6.157, 5.689], [1.647, 2.975, 7.487], [6.047, 0.08, 6.123], [4.448, 9.241, 11.115], [5.942, 1.275, 8.459], [7.592, 2.956, 10.944], [10.173, 9.781, 5.864], [5.446, 0.015, 9.282], [8.738, 3.546, 5.705], [4.077, 0.122, 10.18], [0.667, 8.96, 8.429], [8.149, 3.216, 12.465], [4.099, 9.753, 12.556], [0.586, 10.078, 12.491], [5.554, 4.264, 20.051], [2.1, 4.532, 22.19], [9.097, 4.526, 22.196], [0.348, 0.39, 21.898], [0.353, 7.115, 23.291], [7.466, 0.041, 19.285], [2.25, 4.695, 20.024], [7.351, 5.641, 21.911], [3.619, 1.329, 12.416], [7.351, 0.392, 21.905], [5.602, 5.972, 23.722], [0.332, 3.112, 21.707], [3.849, 1.862, 23.291], [4.999, 5.482, 13.016], [2.098, 0.722, 23.708], [3.345, 1.695, 18.938], [5.597, 3.16, 23.675], [1.822, 10.254, 20.126], [2.108, 8.415, 23.654], [3.867, 8.364, 21.703], [0.344, 1.864, 23.29], [2.58, 8.404, 18.611], [3.858, 7.117, 23.29], [0.412, 10.402, 15.136], [9.104, 8.412, 23.668], [8.017, 0.416, 17.297], [2.104, 5.975, 23.714], [2.092, 3.162, 23.657], [5.603, 9.777, 22.186], [0.666, 8.718, 19.194], [9.1, 0.717, 23.716], [3.853, 0.392, 21.896], [5.608, 8.414, 23.666], [8.678, 6.979, 18.158], [9.511, 9.833, 16.462], [5.603, 4.526, 22.199], [6.37, 1.831, 18.649], [6.942, 1.96, 16.603], [5.243, 1.524, 15.801], [8.553, 4.845, 15.921], [5.595, 0.717, 23.714], [5.525, 9.908, 19.942], [10.373, 6.871, 19.427], [7.347, 1.863, 23.298], [4.026, 10.106, 17.214], [9.099, 9.776, 22.189], [8.182, 9.224, 15.132], [9.106, 5.97, 23.72], [3.857, 3.113, 21.71], [10.331, 8.261, 17.31], [3.855, 5.639, 21.906], [0.085, 1.27, 19.76], [10.032, 5.106, 17.44], [4.686, 6.163, 15.604], [7.562, 8.614, 18.5], [9.091, 3.16, 23.674], [7.345, 3.11, 21.713], [2.101, 9.781, 22.183], [9.355, 9.863, 20.057], [0.35, 5.638, 21.905], [3.66, 10.264, 19.139], [7.669, 3.662, 17.349], [7.409, 3.574, 19.409], [8.229, 6.697, 16.278], [0.29, 0.152, 18.054], [8.674, 1.774, 19.678], [3.78, 3.543, 19.404], [0.713, 2.858, 18.773], [0.347, 8.363, 21.705], [7.356, 7.117, 23.297], [0.323, 4.82, 19.234], [7.357, 8.361, 21.708], [10.308, 1.9, 13.44], [4.797, 4.491, 11.85], [9.7, 4.385, 10.196], [1.863, 4.866, 12.854], [4.949, 0.068, 16.069], [9.76, 4.279, 14.345], [6.494, 7.394, 13.99], [9.158, 4.34, 20.133], [2.884, 8.232, 15.829], [5.289, 7.049, 19.264], [2.316, 1.085, 13.946], [1.991, 2.39, 16.456], [2.589, 4.536, 15.271], [7.393, 5.697, 18.895], [3.763, 4.958, 16.13], [8.258, 2.293, 15.046]]}, "structure_after_r2SCAN": {"cell_angstrom": [10.5, 10.5, 29.0], "elements": "O O O O O O Si Si Si O O O Si O Si Si Si Si O O O O O Si O O O Si O O Si O O O Si O O O Si O O Si O O O O O Si Si O Si O O O O O Si O O Si O Si O Si Si Si O O Si O O O O Hf Hf O Hf Hf O O Hf O O O Hf O O O O O O O Hf O Hf O O O O O Hf Hf O O O Hf Hf Hf O Hf O Hf O O O Hf O Hf O O O O O Hf O O O O O Hf O O Hf O Hf O O O Hf O O Hf Hf O O Be Be Ra Be O O O Ra Ra O Ra O O Be O", "tags": "1100110000001101000110000111010110110110110000010000101110000101010101111222211212222121212221212122212221121111211212122121111222121111111122121111111111111111", "positions_angstrom": [[3.636, 4.942, 17.544], [0.7, 3.873, 10.798], [2.245, 6.961, 6.064], [9.739, 0.756, 5.278], [2.286, 1.852, 11.431], [5.999, 9.85, 10.64], [4.377, 3.445, 6.846], [8.325, 4.834, 6.626], [2.793, 5.748, 6.993], [3.972, 4.904, 6.214], [1.731, 2.239, 8.916], [9.006, 8.667, 5.606], [6.43, 9.446, 14.39], [5.115, 9.967, 15.156], [6.05, 4.673, 8.854], [7.249, 10.561, 11.566], [5.438, 9.182, 6.682], [8.047, 7.608, 6.403], [8.058, 1.578, 7.049], [6.604, 5.4, 14.794], [3.965, 7.956, 10.545], [2.16, 9.079, 7.815], [0.265, 2.458, 6.854], [9.608, 6.411, 8.637], [4.755, 3.789, 8.406], [6.491, 3.966, 10.236], [3.618, 5.387, 10.844], [10.263, 10.332, 11.065], [3.973, 8.956, 6.007], [8.89, 3.308, 9.793], [6.451, 1.424, 6.926], [7.16, 1.557, 11.016], [4.254, 3.38, 12.602], [10.213, 9.863, 7.485], [8.924, 3.271, 13.696], [10.4, 1.332, 10.551], [1.187, 9.284, 5.408], [5.634, 6.179, 9.32], [0.51, 0.861, 13.761], [9.506, 5.06, 7.739], [9.597, 5.911, 10.148], [5.459, 6.493, 14.412], [5.422, 9.258, 8.325], [1.712, 4.614, 7.465], [3.032, 2.526, 6.732], [6.487, 8.022, 6.276], [5.645, 2.652, 6.214], [4.097, 6.471, 9.768], [9.346, 2.083, 6.188], [3.34, 6.514, 8.305], [2.411, 8.58, 6.279], [6.914, 4.845, 7.473], [6.66, 10.378, 13.018], [8.411, 7.38, 8.012], [0.52, 9.372, 10.001], [8.682, 9.912, 11.216], [1.149, 2.379, 10.419], [0.404, 7.352, 8.408], [8.251, 6.157, 5.689], [1.647, 2.975, 7.487], [6.047, 0.08, 6.123], [4.233, 9.435, 11.06], [5.942, 1.275, 8.459], [7.72, 3.089, 10.822], [10.173, 9.781, 5.864], [5.32, 0.045, 9.222], [8.738, 3.546, 5.705], [3.866, 0.084, 9.915], [0.667, 8.96, 8.429], [8.13, 3.552, 12.322], [3.905, 10.043, 12.468], [0.432, 10.244, 12.559], [5.333, 4.996, 19.927], [1.868, 5.265, 22.054], [8.866, 5.259, 22.06], [0.117, 1.124, 21.762], [0.122, 7.849, 23.155], [7.256, 0.748, 19.097], [2.038, 5.327, 19.905], [7.12, 6.374, 21.775], [3.578, 1.623, 12.807], [7.12, 1.125, 21.769], [5.371, 6.705, 23.586], [0.101, 3.846, 21.571], [3.618, 2.596, 23.155], [4.586, 5.978, 13.155], [1.867, 1.456, 23.572], [3.098, 2.326, 18.888], [5.365, 3.893, 23.539], [1.558, 10.942, 19.98], [1.877, 9.149, 23.518], [3.636, 9.098, 21.566], [0.113, 2.597, 23.154], [2.335, 9.013, 18.587], [3.627, 7.851, 23.154], [0.075, 10.69, 15.143], [8.872, 9.146, 23.532], [7.64, 1.147, 17.118], [1.873, 6.709, 23.578], [1.86, 3.896, 23.521], [5.372, 10.511, 22.05], [0.416, 9.337, 19.105], [8.868, 1.451, 23.58], [3.621, 1.125, 21.76], [5.377, 9.147, 23.53], [8.587, 7.502, 17.902], [9.106, 10.32, 16.492], [5.371, 5.26, 22.063], [6.03, 2.603, 18.481], [6.555, 2.651, 16.429], [4.874, 2.092, 15.519], [8.391, 5.352, 15.71], [5.363, 1.45, 23.578], [5.33, 10.576, 19.714], [10.171, 7.463, 19.3], [7.116, 2.597, 23.162], [3.572, 10.82, 17.044], [8.868, 10.51, 22.053], [7.816, 9.74, 15.132], [8.875, 6.703, 23.584], [3.626, 3.846, 21.574], [10.252, 8.825, 17.19], [3.624, 6.373, 21.77], [-0.175, 1.912, 19.61], [9.808, 5.683, 17.325], [4.486, 6.782, 15.716], [7.734, 9.359, 18.132], [8.859, 3.894, 23.538], [7.114, 3.844, 21.577], [1.87, 10.515, 22.046], [9.074, 10.585, 19.978], [0.118, 6.372, 21.769], [3.405, 10.889, 18.992], [7.478, 4.263, 17.173], [7.168, 4.305, 19.216], [8.24, 7.238, 15.98], [-0.068, 0.755, 17.96], [8.398, 2.468, 19.484], [3.587, 4.153, 19.332], [0.492, 3.47, 18.633], [0.116, 9.096, 21.569], [7.124, 7.851, 23.161], [0.116, 5.403, 19.119], [7.126, 9.095, 21.572], [10.096, 2.155, 13.416], [4.404, 4.854, 12.135], [9.87, 4.395, 10.207], [1.519, 5.517, 12.832], [4.561, 0.65, 15.923], [9.641, 4.652, 14.198], [6.164, 7.917, 13.944], [8.916, 5.032, 19.995], [2.362, 8.705, 15.832], [4.987, 7.636, 19.138], [2.057, 1.35, 14.056], [1.873, 2.975, 16.371], [2.246, 5.39, 15.305], [7.167, 6.374, 18.64], [3.474, 5.644, 16.14], [7.966, 2.844, 14.918]]}, "run_times": ["melt and quench of 2 cells with the learned potential PET-MAD, 64 runs (160 atoms): 2,158 to 6,108 s each on 4 vCPUs (AMD EPYC, Intel Xeon).", "r²SCAN relaxation, 128 runs (160 atoms): 242 to 1,417 s each on 16 vCPUs (AMD EPYC, Intel Xeon).", "HSE06 single point, 4 runs (160 atoms): 644 to 973 s each on 16 vCPUs (AMD EPYC, Intel Xeon)."]}